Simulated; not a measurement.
{"formula": "Ag2F3", "space_group": "R-3c", "property": "magnetocrystalline anisotropy and orbital moments", "method": {"name": "r²SCAN with spin–orbit coupling, by second variation with a local stand-in for r²SCAN's exchange–correlation kernel in the spins' response", "program": "dft", "known_error": "On 20 ferromagnetic metals in our tests, given their measured structures and orders, it had the measured easy direction for 15 and the anisotropy constant within a factor of two for 10, but another order can reverse its sign."}, "notes": ["These values belong to the calculated collinear order, which may well not be the real one, and another order would have others.", "The finest k-mesh has 2,560 points, with 92 empty bands and a smearing of 0.1 eV.", "The remaining notes are on the crystal's structure and ground state.", "Without a U, r²SCAN can turn an insulating oxide or halide with moments into a metal.", "r²SCAN can give a metal moments that are too large, or that the real one lacks, and can choose the wrong order."], "caution": "The crystal's structure or ground state is in some doubt; see the notes after the results.", "values": {"anisotropy_constant_MJ_per_m3": null}, "structure": {"cell": {"a": 5.686, "c": 16.345}, "sites": [["Ag", "12c", 0, 0, 0.1539], ["F", "18e", 0.3096, 0, 0.25]], "relaxed_in": "r²SCAN", "starting_structure": "a calculated one from the Materials Project"}, "ground_state": {"method": "r²SCAN", "program": "dft", "energy_above_hull_meV_per_atom": 54, "magnetic_order": "ferromagnetic"}, "notes_on_the_results": {"notes": ["None of the figures below is given as a value, since it is an oxide or a halide that comes out as a metal, which is often false and then spoils the anisotropy.", "Spin–orbit coupling is added to the collinear state by second variation. In r²SCAN the spin moments within atomic spheres are Ag 0.32, F 0.12 μB. The net spin moment gives μ₀M = 0.15 T.", "The easy axis comes out as c. Spins at right angles to it, along a, cost 0.086 meV per magnetic atom more, so K = 0.362 MJ/m³, to within about 0.051 from the k-points and their smearing.", "Orbital moments within atomic spheres, in second variation, with the spins along c and then along a, and positive where parallel to the atom's spin: Ag 0.089 and 0.085; F −0.007 and −0.007 μB.", "The remaining notes are on the crystal's structure and ground state.", "The Ag ions lie on a symmetry axis and, by a rough count from the net moment, may have their d level partly filled, and no run started from a Jahn–Teller distortion that alternates from ion to ion. So r²SCAN could have missed a gap that needs such a distortion, or an order of the orbitals or charges."]}, "run_times": {"this_property": ["r²SCAN single point with force-theorem magnetic anisotropy, 2 runs (10 atoms, 320 k-points, spin-polarised): 17 s and 52 s (2,560-point k-mesh for the non-self-consistent bands) on 16 vCPUs (AMD EPYC).", "pymatgen, Ewald sums of magnetic dipoles: 1 s on 4 vCPUs (AMD EPYC).", "Together these used 18 vCPU-minutes."]}}